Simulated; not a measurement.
{"formula": "C9H16N2O6", "space_group": "Cc", "property": "orbital make-up of the electronic states", "method": {"name": "r²SCAN+rVV10, with Löwdin's projections of the states", "program": "our DFT code", "known_error": "In our tests on 61 crystals, our DFT code and VASP agreed within 0.05 eV on a centre and 1 point on a share nine times in ten, but another choice of orbitals often changes a share by 10 to 60% of itself, and typically moves a centre by 0.1 eV, or by 0.3 for an early metal's d and 0.7 for a metal's p."}, "notes": ["Our DFT code projects the states on free atoms' orbitals, made orthogonal by Löwdin's method, and our own script averages over energy, so counts and shares are approximate.", "A shell's centre is the mean energy of the middle 80% of its filled states, over all its element's atoms, and its marks are the means around their 10% and 90% points. Its count includes its share of the bonds, so a formally empty shell has one too.", "What a shell has below the lowest energy that is counted, as in the 2s bands of N, O and F, is left out, so its count can be short.", "Energies are from the valence-band top, and states are counted down to −12 eV. A shell may have gaps between its marks, so its centre is a mean and needn't be a level. Weight in a distant band can pull a mark far out, and the centre too.", "The shares of the highest filled and the lowest empty state are means over any states that are degenerate with them. Those within 0.3 eV can differ, since a flatter band nearby can outweigh that state.", "The rest of the states lies in shells that aren't named, such as most elements' outer s, or in no orbital, as between the atoms.", "The remaining notes are on the crystal's structure and ground state.", "The gap in r²SCAN+rVV10 is typically 20 to 30% too narrow, by our tests."], "caution": "The crystal's structure or ground state is in some doubt; see the notes after the results.", "structure": {"cell": {"a": 5.044, "b": 17.925, "c": 11.905, "beta": 93.26}, "sites": [["C", "4a", 0, 0.0713, 0], ["C", "4a", 0.0157, 0.2981, 0.253], ["C", "4a", 0.0085, 0.4028, 0.1197], ["C", "4a", 0.1434, 0.2609, 0.3593], ["C", "4a", 0.1776, 0.365, 0.2132], ["C", "4a", 0.2144, 0.3179, 0.4508], ["C", "4a", 0.2559, 0.4188, 0.309], ["C", "4a", 0.3971, 0.3772, 0.4074], ["C", "4a", 0.4532, 0.2974, 0.8984], ["H", "4a", 0.0752, 0.1498, 0.8775], ["H", "4a", 0.0336, 0.3449, 0.4769], ["H", "4a", 0.1342, 0.3739, 0.6611], ["H", "4a", 0.0762, 0.4439, 0.3399], ["H", "4a", 0.1619, 0.3161, 0.996], ["H", "4a", 0.2423, 0.0997, 0.3186], ["H", "4a", 0.2436, -0.008, 0.0366], ["H", "4a", 0.3229, 0.2322, 0.3352], ["H", "4a", 0.3062, 0.2899, 0.5245], ["H", "4a", 0.3573, 0.3435, 0.1767], ["H", "4a", 0.3163, 0.1825, 0.7702], ["H", "4a", 0.3121, 0.1418, 0.1446], ["H", "4a", 0.4052, 0.0336, 0.2453], ["H", "4a", 0.3804, 0.4633, 0.278], ["H", "4a", 0.4917, 0.2432, 0.6856], ["H", "4a", 0.5709, 0.0883, 0.3432], ["O", "4a", -0.0123, 0.3729, 0.0235], ["O", "4a", 0.1659, 0.0204, 0.9666], ["O", "4a", 0.2894, 0.2727, 0.9711], ["O", "4a", 0.3821, 0.0389, 0.6422], ["O", "4a", 0.4463, 0.3617, 0.8618], ["O", "4a", 0.4445, 0.4217, 0.5986], ["N", "4a", 0.419, 0.0861, 0.2821], ["N", "4a", 0.4709, 0.1436, 0.2011]], "relaxed_in": "r²SCAN+rVV10", "starting_structure": "a measured one from the Crystallography Open Database"}, "values": {"filled_shells": {"C 2p": {"electrons_per_atom": 2.6, "centre_eV": -4.52, "lower_mark_eV": -8.9, "upper_mark_eV": -1.6}, "H 1s": {"electrons_per_atom": 0.6, "centre_eV": -5.25, "lower_mark_eV": -9.5, "upper_mark_eV": -1.8}, "O 2p": {"electrons_per_atom": 4.7, "centre_eV": -3.17, "lower_mark_eV": -7.5, "upper_mark_eV": -0.4}, "N 2p": {"electrons_per_atom": 3.8, "centre_eV": -5.61, "lower_mark_eV": -8.5, "upper_mark_eV": -0.4}}, "shares_within_0.3_eV_of_the_valence_band_top_percent": {"O 2p": 61, "N 2p": 17, "C 2p": 15, "H 1s": 2, "the rest": 4}, "shares_within_0.3_eV_of_the_conduction_band_bottom_percent": {"C 2p": 54, "O 2p": 33, "H 1s": 4, "the rest": 9}, "shares_of_the_highest_filled_state_percent": {"O 2p": 62, "C 2p": 18, "N 2p": 15, "H 1s": 2, "the rest": 4}, "shares_of_the_lowest_empty_state_percent": {"C 2p": 53, "O 2p": 31, "H 1s": 4, "the rest": 11}}, "ground_state": {"method": "r²SCAN+rVV10", "program": "our DFT code", "energy_above_hull_meV_per_atom": 141, "magnetic_order": "none"}, "notes_on_the_results": {"notes": ["The remaining notes are on the crystal's structure and ground state.", "Its volume ends 6% smaller and its cell's a ends 7% shorter than in the measured structure from which it began. The calculation leaves out thermal and zero-point expansion."]}, "run_times": {"this_property": ["Our DFT code, r²SCAN+rVV10 single point with density of states (66 atoms, 75 k-points, 720-point k-mesh for the density of states): 4.7 min on 16 vCPUs (AMD EPYC)."]}}